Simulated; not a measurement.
{"material": "amorphous Lu₂Ti₂O₇ on GaN", "family": "amorphous insulators on GaN and silicon carbide", "design": {"channel": "GaN", "host": "Lu", "guest": "Ti", "share": 0.5, "nitrogen": 0}, "what": "one periodic stack of amorphous Lu₂Ti₂O₇ and GaN(0001), with two interfaces", "formula": "Ga120Lu20Ti20H18N120O79", "method": "Quenched from the melt with the learned potential PET-MAD, and partly relaxed in r²SCAN with the channel's inner planes held. The barriers use this stack's line-up, HSE06 edges for the channel, and dielectric-dependent PBE0 edges for the vibrating glass. The channel is two mirrored halves, whose backs are capped with hydrogen and face each other across a gap.", "check_against_measurements": {"summary": "Barriers for holes were compared with 18 photoemission values from three groups, mostly of simple oxides on GaN. A change of insulator within one group's values was 0.63 eV off, against 1.03 eV for predicting no change, but among the metal oxides alone it was hardly better than predicting no change. Barriers for electrons failed the same check (1.6 eV off, no better than no change), and oxynitrides, the interface's own dipole and the other properties are unchecked.", "properties": {"barrier for holes": {"bar": "missed, with an error in a change of 0.63 eV, where 0.5 was allowed and predicting no change gives 1.03", "least_change_taken_as_resolved": "0.65 eV"}}, "failed": {"barrier for electrons": "an error in a change of 1.63 eV, against a bar of 0.50 and 1.60 for predicting no change"}}, "known_limit": "Against 12 measured cases on GaN and SiC, ten of this method's conduction edges were within about 0.8 eV, as often high as low. MgO's was about 3 eV too low, and that of an oxide of Al and Ti 1.5 eV too high. So a change in the barrier for electrons between insulators was no better than predicting none.", "caveats": ["By our own rule, a cell is partly crystallised if its cations' strongest Bragg peak is over half a perfect crystal's. Glassy ones have 0.15 to 0.4 of it, and some lie between.", "The hybrid's gaps of these glasses can miss those of real films by about 2 eV either way. Silica's is 9.9 eV against a measured 8.9 (Afanas'ev and Stesmans, 2000), and MgO's barriers on GaN are 2.3 eV for holes and 0.1 for electrons, against a measured 1.2 and 2.8 (Supardan and colleagues, 2019)."], "against_photoemission": "This very pair wasn't compared. In the check's TiO₂ on GaN, the insulator's conduction edge over the channel's valence edge is 0.53 eV above one group's measured value, and the barrier for holes is 0.34 eV above one group's measured value. This design may miss by another amount.", "quench_ps": 13.8, "partly_crystallised": false, "strongest_bragg_peak_of_the_cations": 0.208, "barriers_ev": {"electrons": 1.218, "holes": 0.772}, "r2scan_gap_at_one_k_point_ev": 2.316, "largest_force_left_ev_angstrom": 0.458, "structure_from_learned_potential": {"lattice_angstrom": [[9.567, 5.524, 0.0], [-9.567, 5.524, 0.0], [0.0, 0.0, 45.134]], "sites_fractional": [["Ga", 0.9991, 0.5046, 0.6217], ["Ga", 0.1618, 0.8366, 0.6201], ["Ga", 0.9995, 0.0052, 0.6236], ["Ga", 0.163, 0.3375, 0.6213], ["Ga", 0.33, 0.6697, 0.623], ["Ga", 0.3263, 0.1692, 0.6213], ["Ga", 0.4956, 0.5046, 0.6213], ["Ga", 0.6628, 0.8369, 0.6219], ["Ga", 0.5036, 0.011, 0.6211], ["Ga", 0.6659, 0.3398, 0.62], ["Ga", 0.827, 0.6712, 0.6234], ["Ga", 0.833, 0.1757, 0.6196], ["N", 0.1658, 0.67, 0.6073], ["N", 0.3322, 0.0043, 0.6076], ["N", 0.1609, 0.1706, 0.6071], ["N", 0.3305, 0.5044, 0.6075], ["N", 0.4964, 0.8382, 0.6083], ["N", 0.4965, 0.3377, 0.6076], ["N", 0.6624, 0.6697, 0.6076], ["N", 0.8315, 0.0053, 0.6083], ["N", 0.6669, 0.1737, 0.606], ["N", 0.8329, 0.5075, 0.6078], ["N", 0.9939, 0.8369, 0.6079], ["N", 0.999, 0.3395, 0.6066], ["Ga", 0.1669, 0.6667, 0.5642], ["Ga", 0.3334, 0.0006, 0.5641], ["Ga", 0.1654, 0.1668, 0.5642], ["Ga", 0.333, 0.5007, 0.5642], ["Ga", 0.4993, 0.8335, 0.5646], ["Ga", 0.4993, 0.3338, 0.5642], ["Ga", 0.6665, 0.6669, 0.5643], ["Ga", 0.8336, 0.0004, 0.5646], ["Ga", 0.6666, 0.1673, 0.5633], ["Ga", 0.8338, 0.5016, 0.5644], ["Ga", 0.9985, 0.8337, 0.5645], ["Ga", 0.0003, 0.3344, 0.5637], ["N", 0.0, 0.5, 0.5499], ["N", 0.1667, 0.8333, 0.5499], ["N", 0.0, 0.0, 0.5499], ["N", 0.1667, 0.3333, 0.5499], ["N", 0.3333, 0.6667, 0.5499], ["N", 0.3333, 0.1667, 0.5499], ["N", 0.5, 0.5, 0.5499], ["N", 0.6667, 0.8333, 0.5499], ["N", 0.5, 0.0, 0.5499], ["N", 0.6667, 0.3333, 0.5499], ["N", 0.8333, 0.6667, 0.5499], ["N", 0.8333, 0.1667, 0.5499], ["Ga", 0.0, 0.5, 0.5066], ["Ga", 0.1667, 0.8333, 0.5066], ["Ga", 0.0, 0.0, 0.5066], ["Ga", 0.1667, 0.3333, 0.5066], ["Ga", 0.3333, 0.6667, 0.5066], ["Ga", 0.3333, 0.1667, 0.5066], ["Ga", 0.5, 0.5, 0.5066], ["Ga", 0.6667, 0.8333, 0.5066], ["Ga", 0.5, 0.0, 0.5066], ["Ga", 0.6667, 0.3333, 0.5066], ["Ga", 0.8333, 0.6667, 0.5066], ["Ga", 0.8333, 0.1667, 0.5066], ["N", 0.1667, 0.6667, 0.4924], ["N", 0.3333, 1.0, 0.4924], ["N", 0.1667, 0.1667, 0.4924], ["N", 0.3333, 0.5, 0.4924], ["N", 0.5, 0.8333, 0.4924], ["N", 0.5, 0.3333, 0.4924], ["N", 0.6667, 0.6667, 0.4924], ["N", 0.8333, 1.0, 0.4924], ["N", 0.6667, 0.1667, 0.4924], ["N", 0.8333, 0.5, 0.4924], ["N", 0.0, 0.8333, 0.4924], ["N", 1.0, 0.3333, 0.4924], ["Ga", 0.1667, 0.6667, 0.449], ["Ga", 0.3333, 1.0, 0.449], ["Ga", 0.1667, 0.1667, 0.449], ["Ga", 0.3333, 0.5, 0.449], ["Ga", 0.5, 0.8333, 0.449], ["Ga", 0.5, 0.3333, 0.449], ["Ga", 0.6667, 0.6667, 0.449], ["Ga", 0.8333, 1.0, 0.449], ["Ga", 0.6667, 0.1667, 0.449], ["Ga", 0.8333, 0.5, 0.449], ["Ga", 0.0, 0.8333, 0.449], ["Ga", 1.0, 0.3333, 0.449], ["N", 0.0, 0.5, 0.4348], ["N", 0.1667, 0.8333, 0.4348], ["N", 0.0, 0.0, 0.4348], ["N", 0.1667, 0.3333, 0.4348], ["N", 0.3333, 0.6667, 0.4348], ["N", 0.3333, 0.1667, 0.4348], ["N", 0.5, 0.5, 0.4348], ["N", 0.6667, 0.8333, 0.4348], ["N", 0.5, 0.0, 0.4348], ["N", 0.6667, 0.3333, 0.4348], ["N", 0.8333, 0.6667, 0.4348], ["N", 0.8333, 0.1667, 0.4348], ["Ga", 0.0, 0.5, 0.3915], ["Ga", 0.1667, 0.8333, 0.3915], ["Ga", 0.0, 0.0, 0.3915], ["Ga", 0.1667, 0.3333, 0.3915], ["Ga", 0.3333, 0.6667, 0.3915], ["Ga", 0.3333, 0.1667, 0.3915], ["Ga", 0.5, 0.5, 0.3915], ["Ga", 0.6667, 0.8333, 0.3915], ["Ga", 0.5, 0.0, 0.3915], ["Ga", 0.6667, 0.3333, 0.3915], ["Ga", 0.8333, 0.6667, 0.3915], ["Ga", 0.8333, 0.1667, 0.3915], ["N", 0.1667, 0.6667, 0.3773], ["N", 0.3333, 1.0, 0.3773], ["N", 0.1667, 0.1667, 0.3773], ["N", 0.3333, 0.5, 0.3773], ["N", 0.5, 0.8333, 0.3773], ["N", 0.5, 0.3333, 0.3773], ["N", 0.6667, 0.6667, 0.3773], ["N", 0.8333, 1.0, 0.3773], ["N", 0.6667, 0.1667, 0.3773], ["N", 0.8333, 0.5, 0.3773], ["N", 0.0, 0.8333, 0.3773], ["N", 1.0, 0.3333, 0.3773], ["H", 0.3333, 1.0, 0.3547], ["H", 0.1667, 0.1667, 0.3547], ["H", 0.3333, 0.5, 0.3547], ["H", 0.5, 0.8333, 0.3547], ["H", 0.6667, 0.6667, 0.3547], ["H", 0.6667, 0.1667, 0.3547], ["H", 0.8333, 0.5, 0.3547], ["H", 0.0, 0.8333, 0.3547], ["H", 1.0, 0.3333, 0.3547], ["Ga", 0.0025, 0.5062, 0.9985], ["Ga", 0.1629, 0.8303, 0.0017], ["Ga", 0.9945, 0.9945, 0.0011], ["Ga", 0.1635, 0.3302, 0.0004], ["Ga", 0.334, 0.6644, 0.0002], ["Ga", 0.3294, 0.1645, 0.0001], ["Ga", 0.5009, 0.4971, 0.0047], ["Ga", 0.6655, 0.8342, 0.9985], ["Ga", 0.4999, 0.9986, 0.9983], ["Ga", 0.6656, 0.3322, 0.0016], ["Ga", 0.8263, 0.6624, 0.9968], ["Ga", 0.8293, 0.167, 0.0014], ["N", 0.1694, 0.667, 0.0144], ["N", 0.3334, 0.9986, 0.0135], ["N", 0.1618, 0.1642, 0.0144], ["N", 0.3302, 0.4964, 0.0149], ["N", 0.4988, 0.8325, 0.0135], ["N", 0.4965, 0.3268, 0.0155], ["N", 0.6661, 0.6689, 0.0144], ["N", 0.8309, 0.0005, 0.0141], ["N", 0.6622, 0.1639, 0.0151], ["N", 0.8339, 0.5014, 0.0133], ["N", 0.993, 0.826, 0.0145], ["N", 0.9993, 0.3358, 0.0135], ["Ga", 0.1671, 0.6664, 0.0576], ["Ga", 0.3342, 0.0, 0.0571], ["Ga", 0.1662, 0.1664, 0.0576], ["Ga", 0.3323, 0.4997, 0.0581], ["Ga", 0.5003, 0.8336, 0.057], ["Ga", 0.4994, 0.3315, 0.0584], ["Ga", 0.6683, 0.6684, 0.0575], ["Ga", 0.8329, 0.9999, 0.0575], ["Ga", 0.6656, 0.1659, 0.0578], ["Ga", 0.8341, 0.5012, 0.0569], ["Ga", 0.9985, 0.8316, 0.0575], ["Ga", 0.0001, 0.3342, 0.0572], ["N", 0.0, 0.5, 0.0717], ["N", 0.1667, 0.8333, 0.0717], ["N", 0.0, 0.0, 0.0717], ["N", 0.1667, 0.3333, 0.0717], ["N", 0.3333, 0.6667, 0.0717], ["N", 0.3333, 0.1667, 0.0717], ["N", 0.5, 0.5, 0.0717], ["N", 0.6667, 0.8333, 0.0717], ["N", 0.5, 0.0, 0.0717], ["N", 0.6667, 0.3333, 0.0717], ["N", 0.8333, 0.6667, 0.0717], ["N", 0.8333, 0.1667, 0.0717], ["Ga", 0.0, 0.5, 0.1151], ["Ga", 0.1667, 0.8333, 0.1151], ["Ga", 0.0, 0.0, 0.1151], ["Ga", 0.1667, 0.3333, 0.1151], ["Ga", 0.3333, 0.6667, 0.1151], ["Ga", 0.3333, 0.1667, 0.1151], ["Ga", 0.5, 0.5, 0.1151], ["Ga", 0.6667, 0.8333, 0.1151], ["Ga", 0.5, 0.0, 0.1151], ["Ga", 0.6667, 0.3333, 0.1151], ["Ga", 0.8333, 0.6667, 0.1151], ["Ga", 0.8333, 0.1667, 0.1151], ["N", 0.1667, 0.6667, 0.1293], ["N", 0.3333, 1.0, 0.1293], ["N", 0.1667, 0.1667, 0.1293], ["N", 0.3333, 0.5, 0.1293], ["N", 0.5, 0.8333, 0.1293], ["N", 0.5, 0.3333, 0.1293], ["N", 0.6667, 0.6667, 0.1293], ["N", 0.8333, 1.0, 0.1293], ["N", 0.6667, 0.1667, 0.1293], ["N", 0.8333, 0.5, 0.1293], ["N", 0.0, 0.8333, 0.1293], ["N", 1.0, 0.3333, 0.1293], ["Ga", 0.1667, 0.6667, 0.1726], ["Ga", 0.3333, 1.0, 0.1726], ["Ga", 0.1667, 0.1667, 0.1726], ["Ga", 0.3333, 0.5, 0.1726], ["Ga", 0.5, 0.8333, 0.1726], ["Ga", 0.5, 0.3333, 0.1726], ["Ga", 0.6667, 0.6667, 0.1726], ["Ga", 0.8333, 1.0, 0.1726], ["Ga", 0.6667, 0.1667, 0.1726], ["Ga", 0.8333, 0.5, 0.1726], ["Ga", 0.0, 0.8333, 0.1726], ["Ga", 1.0, 0.3333, 0.1726], ["N", 0.0, 0.5, 0.1868], ["N", 0.1667, 0.8333, 0.1868], ["N", 0.0, 0.0, 0.1868], ["N", 0.1667, 0.3333, 0.1868], ["N", 0.3333, 0.6667, 0.1868], ["N", 0.3333, 0.1667, 0.1868], ["N", 0.5, 0.5, 0.1868], ["N", 0.6667, 0.8333, 0.1868], ["N", 0.5, 0.0, 0.1868], ["N", 0.6667, 0.3333, 0.1868], ["N", 0.8333, 0.6667, 0.1868], ["N", 0.8333, 0.1667, 0.1868], ["Ga", 0.0, 0.5, 0.2302], ["Ga", 0.1667, 0.8333, 0.2302], ["Ga", 0.0, 0.0, 0.2302], ["Ga", 0.1667, 0.3333, 0.2302], ["Ga", 0.3333, 0.6667, 0.2302], ["Ga", 0.3333, 0.1667, 0.2302], ["Ga", 0.5, 0.5, 0.2302], ["Ga", 0.6667, 0.8333, 0.2302], ["Ga", 0.5, 0.0, 0.2302], ["Ga", 0.6667, 0.3333, 0.2302], ["Ga", 0.8333, 0.6667, 0.2302], ["Ga", 0.8333, 0.1667, 0.2302], ["N", 0.1667, 0.6667, 0.2444], ["N", 0.3333, 1.0, 0.2444], ["N", 0.1667, 0.1667, 0.2444], ["N", 0.3333, 0.5, 0.2444], ["N", 0.5, 0.8333, 0.2444], ["N", 0.5, 0.3333, 0.2444], ["N", 0.6667, 0.6667, 0.2444], ["N", 0.8333, 1.0, 0.2444], ["N", 0.6667, 0.1667, 0.2444], ["N", 0.8333, 0.5, 0.2444], ["N", 0.0, 0.8333, 0.2444], ["N", 1.0, 0.3333, 0.2444], ["H", 0.3333, 1.0, 0.267], ["H", 0.1667, 0.1667, 0.267], ["H", 0.3333, 0.5, 0.267], ["H", 0.5, 0.8333, 0.267], ["H", 0.6667, 0.6667, 0.267], ["H", 0.6667, 0.1667, 0.267], ["H", 0.8333, 0.5, 0.267], ["H", 0.0, 0.8333, 0.267], ["H", 1.0, 0.3333, 0.267], ["O", 0.8458, 0.3533, 0.7098], ["Lu", 0.4384, 0.4521, 0.748], ["Ti", 0.5946, 0.3874, 0.813], ["O", 0.4825, 0.5092, 0.6638], ["O", 0.6215, 0.4961, 0.7204], ["O", 0.5223, 0.0571, 0.8685], ["O", 0.5746, 0.0739, 0.7595], ["O", 0.155, 0.5429, 0.8268], ["O", 0.2679, 0.4559, 0.861], ["O", 0.6708, 0.8389, 0.6624], ["O", 0.2522, 0.9618, 0.7633], ["Ti", 0.0983, 0.8892, 0.8757], ["O", 0.4368, 0.4966, 0.9115], ["Ti", 0.0343, 0.5632, 0.8036], ["O", 0.7721, 0.8536, 0.8052], ["O", 0.2654, 0.9457, 0.9133], ["O", 0.7704, 0.602, 0.8951], ["O", 0.1413, 0.6773, 0.7741], ["O", 0.1231, 0.5006, 0.9018], ["Ti", 0.3522, 0.4887, 0.9459], ["Lu", 0.8273, 0.0201, 0.6851], ["O", 0.8961, 0.595, 0.7301], ["O", 0.1483, 0.8274, 0.9606], ["O", 0.154, 0.8277, 0.6605], ["Lu", 0.4513, 0.65, 0.8798], ["Ti", 0.4592, 0.0717, 0.8305], ["O", 0.1691, 0.7442, 0.7176], ["Ti", 0.0892, 0.4319, 0.8634], ["O", 0.0329, 0.9446, 0.9079], ["Ti", 0.6052, 0.9361, 0.74], ["O", 0.484, 0.4667, 0.9644], ["O", 0.2736, 0.485, 0.7669], ["O", 0.8053, 0.3113, 0.9115], ["Ti", 0.3149, 0.5024, 0.6858], ["O", 0.2832, 0.0356, 0.8588], ["O", 0.9969, 0.5043, 0.6628], ["Lu", 0.3375, 0.8736, 0.6836], ["Ti", 0.6744, 0.1887, 0.9383], ["O", 0.5229, 0.2331, 0.9125], ["O", 0.4391, 0.8576, 0.7231], ["O", 0.0353, 0.9797, 0.8006], ["O", 0.4192, 0.2029, 0.8128], ["O", 0.4425, 0.6125, 0.7163], ["O", 0.9515, 0.3911, 0.7836], ["Lu", 0.286, 0.6613, 0.7433], ["O", 0.0355, 0.5325, 0.958], ["O", 0.6764, 0.8482, 0.9576], ["O", 0.025, 0.8845, 0.7217], ["O", 0.6569, 0.3246, 0.9609], ["Ti", 0.8933, 0.7758, 0.8135], ["O", 0.9857, 0.9614, 0.9608], ["Lu", 0.6541, 0.6829, 0.6921], ["O", 0.8358, 0.2021, 0.6615], ["Ti", 0.4049, 0.0817, 0.892], ["Ti", 0.1499, 0.981, 0.9434], ["O", 0.9916, 0.2065, 0.7086], ["O", 0.9833, 0.6706, 0.8269], ["O", 0.8689, 0.1076, 0.7736], ["Ti", 0.7432, 0.4324, 0.7348], ["O", 0.2841, 0.1355, 0.96], ["O", 0.1551, 0.4825, 0.7128], ["Lu", 0.2309, 0.1376, 0.787], ["Ti", 0.0895, 0.8003, 0.7483], ["Ti", 0.4211, 0.0938, 0.7422], ["O", 0.4811, 0.4505, 0.7968], ["O", 0.9322, 0.7567, 0.7739], ["O", 0.157, 0.3704, 0.662], ["O", 0.0689, 0.7237, 0.8863], ["O", 0.8985, 0.4344, 0.8555], ["O", 0.811, 0.6671, 0.6648], ["O", 0.7367, 0.5947, 0.8238], ["O", 0.5267, 0.0393, 0.6624], ["O", 0.0014, 0.0208, 0.6643], ["O", 0.7387, 0.8709, 0.7244], ["O", 0.5447, 0.8091, 0.7728], ["Lu", 0.6219, 0.4555, 0.9286], ["O", 0.7819, 0.6402, 0.9567], ["Lu", 0.063, 0.2932, 0.7569], ["O", 0.6536, 0.3284, 0.6609], ["O", 0.3499, 0.6473, 0.9588], ["Lu", 0.7545, 0.2072, 0.8666], ["Lu", 0.7492, 0.2067, 0.7873], ["O", 0.4947, 0.7045, 0.8334], ["Ti", 0.5711, 0.8809, 0.9274], ["O", 0.6448, 0.2245, 0.824], ["Lu", 0.986, 0.6699, 0.6861], ["Lu", 0.3139, 0.4811, 0.8143], ["Ti", 0.6776, 0.1977, 0.685], ["Lu", 0.8183, 0.8058, 0.9275], ["O", 0.1732, 0.3467, 0.9578], ["O", 0.9724, 0.2408, 0.862], ["O", 0.3301, 0.0477, 0.7071], ["Ti", 0.5995, 0.8605, 0.8118], ["O", 0.4022, 0.2387, 0.7529], ["O", 0.3086, 0.18, 0.6609], ["O", 0.6308, 0.3955, 0.8549], ["O", 0.6705, 0.0491, 0.9098], ["O", 0.3129, 0.343, 0.7078], ["Ti", 0.0004, 0.3613, 0.689], ["Lu", 0.1573, 0.1053, 0.6994], ["Lu", 0.9099, 0.9401, 0.758], ["O", 0.8224, 0.1965, 0.9611], ["O", 0.6434, 0.7934, 0.9027], ["Lu", 0.995, 0.3558, 0.9356], ["O", 0.3339, 0.6686, 0.6649], ["O", 0.1421, 0.2634, 0.8047], ["Ti", 0.8099, 0.5461, 0.8593], ["O", 0.5299, 0.0045, 0.9572], ["O", 0.7338, 0.0491, 0.8282], ["O", 0.6965, 0.3872, 0.7749], ["O", 0.1126, 0.1318, 0.7479], ["O", 0.5878, 0.244, 0.7153], ["Lu", 0.1849, 0.7062, 0.9243], ["O", 0.3975, 0.7759, 0.9069], ["Lu", 0.4804, 0.3218, 0.6855], ["O", 0.4611, 0.9329, 0.813], ["O", 0.9591, 0.8792, 0.8511], ["O", 0.6908, 0.0705, 0.7097], ["Lu", 0.9451, 0.0829, 0.8244]]}, "structure_after_r2scan": {"lattice_angstrom": [[9.567, 5.524, 0.0], [-9.567, 5.524, 0.0], [0.0, 0.0, 45.134]], "sites_fractional": [["Ga", 0.0028, 0.5045, 0.6227], ["Ga", 0.1672, 0.8373, 0.6196], ["Ga", 0.0032, 0.005, 0.6236], ["Ga", 0.1665, 0.3372, 0.6213], ["Ga", 0.334, 0.6685, 0.6229], ["Ga", 0.3299, 0.1688, 0.6214], ["Ga", 0.499, 0.5027, 0.6213], ["Ga", 0.667, 0.8375, 0.6218], ["Ga", 0.5092, 0.0118, 0.6215], ["Ga", 0.6698, 0.3391, 0.6213], ["Ga", 0.8315, 0.671, 0.6232], ["Ga", 0.837, 0.1758, 0.6205], ["N", 0.1689, 0.669, 0.6075], ["N", 0.338, 0.0054, 0.6076], ["N", 0.1649, 0.1707, 0.6071], ["N", 0.3341, 0.5035, 0.6074], ["N", 0.5, 0.8385, 0.6084], ["N", 0.5009, 0.3368, 0.6078], ["N", 0.6658, 0.6694, 0.6078], ["N", 0.8355, 0.0061, 0.6083], ["N", 0.6716, 0.1745, 0.6065], ["N", 0.8364, 0.5063, 0.6083], ["N", 0.9983, 0.8371, 0.6078], ["N", 0.0023, 0.3397, 0.607], ["Ga", 0.1671, 0.6663, 0.5644], ["Ga", 0.3344, 0.001, 0.5642], ["Ga", 0.1659, 0.1669, 0.5642], ["Ga", 0.3334, 0.5006, 0.5643], ["Ga", 0.4996, 0.8337, 0.5647], ["Ga", 0.5001, 0.3338, 0.5644], ["Ga", 0.6669, 0.6669, 0.5644], ["Ga", 0.8342, 0.0009, 0.5647], ["Ga", 0.6672, 0.1676, 0.5637], ["Ga", 0.8342, 0.5013, 0.5647], ["Ga", 0.999, 0.8338, 0.5645], ["Ga", 0.0005, 0.3345, 0.564], ["N", 0.0, 0.5, 0.5499], ["N", 0.1667, 0.8333, 0.5499], ["N", 0.0, 0.0, 0.5499], ["N", 0.1667, 0.3333, 0.5499], ["N", 0.3333, 0.6667, 0.5499], ["N", 0.3333, 0.1667, 0.5499], ["N", 0.5, 0.5, 0.5499], ["N", 0.6667, 0.8333, 0.5499], ["N", 0.5, 0.0, 0.5499], ["N", 0.6667, 0.3333, 0.5499], ["N", 0.8333, 0.6667, 0.5499], ["N", 0.8333, 0.1667, 0.5499], ["Ga", 0.0, 0.5, 0.5066], ["Ga", 0.1667, 0.8333, 0.5066], ["Ga", 0.0, 0.0, 0.5066], ["Ga", 0.1667, 0.3333, 0.5066], ["Ga", 0.3333, 0.6667, 0.5066], ["Ga", 0.3333, 0.1667, 0.5066], ["Ga", 0.5, 0.5, 0.5066], ["Ga", 0.6667, 0.8333, 0.5066], ["Ga", 0.5, 0.0, 0.5066], ["Ga", 0.6667, 0.3333, 0.5066], ["Ga", 0.8333, 0.6667, 0.5066], ["Ga", 0.8333, 0.1667, 0.5066], ["N", 0.1667, 0.6667, 0.4924], ["N", 0.3333, 1.0, 0.4924], ["N", 0.1667, 0.1667, 0.4924], ["N", 0.3333, 0.5, 0.4924], ["N", 0.5, 0.8333, 0.4924], ["N", 0.5, 0.3333, 0.4924], ["N", 0.6667, 0.6667, 0.4924], ["N", 0.8333, 1.0, 0.4924], ["N", 0.6667, 0.1667, 0.4924], ["N", 0.8333, 0.5, 0.4924], ["N", 0.0, 0.8333, 0.4924], ["N", 1.0, 0.3333, 0.4924], ["Ga", 0.1667, 0.6667, 0.449], ["Ga", 0.3333, 1.0, 0.449], ["Ga", 0.1667, 0.1667, 0.449], ["Ga", 0.3333, 0.5, 0.449], ["Ga", 0.5, 0.8333, 0.449], ["Ga", 0.5, 0.3333, 0.449], ["Ga", 0.6667, 0.6667, 0.449], ["Ga", 0.8333, 1.0, 0.449], ["Ga", 0.6667, 0.1667, 0.449], ["Ga", 0.8333, 0.5, 0.449], ["Ga", 0.0, 0.8333, 0.449], ["Ga", 1.0, 0.3333, 0.449], ["N", 0.0, 0.5, 0.4348], ["N", 0.1667, 0.8333, 0.4348], ["N", 0.0, 0.0, 0.4348], ["N", 0.1667, 0.3333, 0.4348], ["N", 0.3333, 0.6667, 0.4348], ["N", 0.3333, 0.1667, 0.4348], ["N", 0.5, 0.5, 0.4348], ["N", 0.6667, 0.8333, 0.4348], ["N", 0.5, 0.0, 0.4348], ["N", 0.6667, 0.3333, 0.4348], ["N", 0.8333, 0.6667, 0.4348], ["N", 0.8333, 0.1667, 0.4348], ["Ga", 0.0, 0.5, 0.3915], ["Ga", 0.1667, 0.8333, 0.3915], ["Ga", 0.0, 0.0, 0.3915], ["Ga", 0.1667, 0.3333, 0.3915], ["Ga", 0.3333, 0.6667, 0.3915], ["Ga", 0.3333, 0.1667, 0.3915], ["Ga", 0.5, 0.5, 0.3915], ["Ga", 0.6667, 0.8333, 0.3915], ["Ga", 0.5, 0.0, 0.3915], ["Ga", 0.6667, 0.3333, 0.3915], ["Ga", 0.8333, 0.6667, 0.3915], ["Ga", 0.8333, 0.1667, 0.3915], ["N", 0.1667, 0.6667, 0.3773], ["N", 0.3333, 1.0, 0.3773], ["N", 0.1667, 0.1667, 0.3773], ["N", 0.3333, 0.5, 0.3773], ["N", 0.5, 0.8333, 0.3773], ["N", 0.5, 0.3333, 0.3773], ["N", 0.6667, 0.6667, 0.3773], ["N", 0.8333, 1.0, 0.3773], ["N", 0.6667, 0.1667, 0.3773], ["N", 0.8333, 0.5, 0.3773], ["N", 0.0, 0.8333, 0.3773], ["N", 1.0, 0.3333, 0.3773], ["H", 0.3333, 1.0, 0.3547], ["H", 0.1667, 0.1667, 0.3547], ["H", 0.3333, 0.5, 0.3547], ["H", 0.5, 0.8333, 0.3547], ["H", 0.6667, 0.6667, 0.3547], ["H", 0.6667, 0.1667, 0.3547], ["H", 0.8333, 0.5, 0.3547], ["H", 0.0, 0.8333, 0.3547], ["H", 1.0, 0.3333, 0.3547], ["Ga", 0.0035, 0.5047, 0.9988], ["Ga", 0.1649, 0.8293, 0.0008], ["Ga", 0.9978, 0.9926, 0.9997], ["Ga", 0.1648, 0.3284, 0.0004], ["Ga", 0.3346, 0.6623, 0.0002], ["Ga", 0.3309, 0.163, 0.9995], ["Ga", 0.5003, 0.4957, 0.0041], ["Ga", 0.667, 0.8325, 0.9984], ["Ga", 0.5007, 0.995, 0.9986], ["Ga", 0.6631, 0.3276, 0.0005], ["Ga", 0.8255, 0.658, 0.9965], ["Ga", 0.8318, 0.1646, 0.0022], ["N", 0.1706, 0.6665, 0.0143], ["N", 0.3347, 0.9973, 0.0134], ["N", 0.1635, 0.1621, 0.014], ["N", 0.3306, 0.4951, 0.0151], ["N", 0.5001, 0.8297, 0.0136], ["N", 0.4972, 0.3261, 0.0152], ["N", 0.6665, 0.6666, 0.0141], ["N", 0.8339, 0.998, 0.0139], ["N", 0.6636, 0.1619, 0.0148], ["N", 0.832, 0.4964, 0.0129], ["N", 0.9944, 0.8234, 0.0138], ["N", 0.0007, 0.3345, 0.0137], ["Ga", 0.1673, 0.6667, 0.0575], ["Ga", 0.3342, 0.9999, 0.0569], ["Ga", 0.1662, 0.166, 0.0573], ["Ga", 0.3324, 0.4996, 0.058], ["Ga", 0.5004, 0.8332, 0.057], ["Ga", 0.4994, 0.3314, 0.058], ["Ga", 0.6682, 0.6681, 0.0573], ["Ga", 0.8335, 0.9993, 0.0573], ["Ga", 0.6656, 0.1659, 0.0577], ["Ga", 0.8334, 0.5004, 0.0566], ["Ga", 0.9985, 0.8313, 0.057], ["Ga", 0.0005, 0.3342, 0.0573], ["N", 0.0, 0.5, 0.0717], ["N", 0.1667, 0.8333, 0.0717], ["N", 0.0, 0.0, 0.0717], ["N", 0.1667, 0.3333, 0.0717], ["N", 0.3333, 0.6667, 0.0717], ["N", 0.3333, 0.1667, 0.0717], ["N", 0.5, 0.5, 0.0717], ["N", 0.6667, 0.8333, 0.0717], ["N", 0.5, 0.0, 0.0717], ["N", 0.6667, 0.3333, 0.0717], ["N", 0.8333, 0.6667, 0.0717], ["N", 0.8333, 0.1667, 0.0717], ["Ga", 0.0, 0.5, 0.1151], ["Ga", 0.1667, 0.8333, 0.1151], ["Ga", 0.0, 0.0, 0.1151], ["Ga", 0.1667, 0.3333, 0.1151], ["Ga", 0.3333, 0.6667, 0.1151], ["Ga", 0.3333, 0.1667, 0.1151], ["Ga", 0.5, 0.5, 0.1151], ["Ga", 0.6667, 0.8333, 0.1151], ["Ga", 0.5, 0.0, 0.1151], ["Ga", 0.6667, 0.3333, 0.1151], ["Ga", 0.8333, 0.6667, 0.1151], ["Ga", 0.8333, 0.1667, 0.1151], ["N", 0.1667, 0.6667, 0.1293], ["N", 0.3333, 1.0, 0.1293], ["N", 0.1667, 0.1667, 0.1293], ["N", 0.3333, 0.5, 0.1293], ["N", 0.5, 0.8333, 0.1293], ["N", 0.5, 0.3333, 0.1293], ["N", 0.6667, 0.6667, 0.1293], ["N", 0.8333, 1.0, 0.1293], ["N", 0.6667, 0.1667, 0.1293], ["N", 0.8333, 0.5, 0.1293], ["N", 0.0, 0.8333, 0.1293], ["N", 1.0, 0.3333, 0.1293], ["Ga", 0.1667, 0.6667, 0.1726], ["Ga", 0.3333, 1.0, 0.1726], ["Ga", 0.1667, 0.1667, 0.1726], ["Ga", 0.3333, 0.5, 0.1726], ["Ga", 0.5, 0.8333, 0.1726], ["Ga", 0.5, 0.3333, 0.1726], ["Ga", 0.6667, 0.6667, 0.1726], ["Ga", 0.8333, 1.0, 0.1726], ["Ga", 0.6667, 0.1667, 0.1726], ["Ga", 0.8333, 0.5, 0.1726], ["Ga", 0.0, 0.8333, 0.1726], ["Ga", 1.0, 0.3333, 0.1726], ["N", 0.0, 0.5, 0.1868], ["N", 0.1667, 0.8333, 0.1868], ["N", 0.0, 0.0, 0.1868], ["N", 0.1667, 0.3333, 0.1868], ["N", 0.3333, 0.6667, 0.1868], ["N", 0.3333, 0.1667, 0.1868], ["N", 0.5, 0.5, 0.1868], ["N", 0.6667, 0.8333, 0.1868], ["N", 0.5, 0.0, 0.1868], ["N", 0.6667, 0.3333, 0.1868], ["N", 0.8333, 0.6667, 0.1868], ["N", 0.8333, 0.1667, 0.1868], ["Ga", 0.0, 0.5, 0.2302], ["Ga", 0.1667, 0.8333, 0.2302], ["Ga", 0.0, 0.0, 0.2302], ["Ga", 0.1667, 0.3333, 0.2302], ["Ga", 0.3333, 0.6667, 0.2302], ["Ga", 0.3333, 0.1667, 0.2302], ["Ga", 0.5, 0.5, 0.2302], ["Ga", 0.6667, 0.8333, 0.2302], ["Ga", 0.5, 0.0, 0.2302], ["Ga", 0.6667, 0.3333, 0.2302], ["Ga", 0.8333, 0.6667, 0.2302], ["Ga", 0.8333, 0.1667, 0.2302], ["N", 0.1667, 0.6667, 0.2444], ["N", 0.3333, 1.0, 0.2444], ["N", 0.1667, 0.1667, 0.2444], ["N", 0.3333, 0.5, 0.2444], ["N", 0.5, 0.8333, 0.2444], ["N", 0.5, 0.3333, 0.2444], ["N", 0.6667, 0.6667, 0.2444], ["N", 0.8333, 1.0, 0.2444], ["N", 0.6667, 0.1667, 0.2444], ["N", 0.8333, 0.5, 0.2444], ["N", 0.0, 0.8333, 0.2444], ["N", 1.0, 0.3333, 0.2444], ["H", 0.3333, 1.0, 0.267], ["H", 0.1667, 0.1667, 0.267], ["H", 0.3333, 0.5, 0.267], ["H", 0.5, 0.8333, 0.267], ["H", 0.6667, 0.6667, 0.267], ["H", 0.6667, 0.1667, 0.267], ["H", 0.8333, 0.5, 0.267], ["H", 0.0, 0.8333, 0.267], ["H", 1.0, 0.3333, 0.267], ["O", 0.8583, 0.3555, 0.7122], ["Lu", 0.4539, 0.4487, 0.7488], ["Ti", 0.62, 0.3957, 0.8096], ["O", 0.4869, 0.5008, 0.6635], ["O", 0.633, 0.4989, 0.7187], ["O", 0.5357, 0.073, 0.859], ["O", 0.5672, 0.0524, 0.7634], ["O", 0.156, 0.5296, 0.8262], ["O", 0.2726, 0.4498, 0.8617], ["O", 0.6792, 0.8422, 0.6621], ["O", 0.267, 0.9609, 0.7645], ["Ti", 0.1013, 0.874, 0.8755], ["O", 0.4398, 0.4907, 0.9109], ["Ti", 0.053, 0.5524, 0.7979], ["O", 0.7598, 0.7961, 0.7921], ["O", 0.2843, 0.9618, 0.9094], ["O", 0.7593, 0.5755, 0.8931], ["O", 0.1679, 0.6836, 0.7722], ["O", 0.1447, 0.4953, 0.9049], ["Ti", 0.3474, 0.4849, 0.9445], ["Lu", 0.8356, 0.0209, 0.686], ["O", 0.9161, 0.6069, 0.7304], ["O", 0.1666, 0.8324, 0.9594], ["O", 0.1678, 0.8333, 0.6599], ["Lu", 0.4636, 0.6428, 0.879], ["Ti", 0.5469, 0.0656, 0.8172], ["O", 0.1905, 0.744, 0.7161], ["Ti", 0.0979, 0.4351, 0.8647], ["O", 0.0308, 0.9249, 0.9069], ["Ti", 0.6112, 0.919, 0.7412], ["O", 0.4783, 0.4645, 0.9638], ["O", 0.2931, 0.4825, 0.7666], ["O", 0.8024, 0.3086, 0.914], ["Ti", 0.3251, 0.5005, 0.6855], ["O", 0.2509, 0.0343, 0.856], ["O", 0.0047, 0.5048, 0.664], ["Lu", 0.3498, 0.8739, 0.6834], ["Ti", 0.6775, 0.1733, 0.9403], ["O", 0.508, 0.2436, 0.9022], ["O", 0.4617, 0.8528, 0.7193], ["O", 0.0154, 0.9735, 0.809], ["O", 0.4695, 0.1757, 0.8082], ["O", 0.454, 0.6059, 0.715], ["O", 0.9866, 0.3878, 0.7764], ["Lu", 0.3118, 0.6624, 0.743], ["O", 0.0377, 0.5316, 0.9586], ["O", 0.6825, 0.8467, 0.9577], ["O", 0.04, 0.8784, 0.7188], ["O", 0.636, 0.301, 0.9598], ["Ti", 0.8928, 0.7644, 0.8111], ["O", 0.998, 0.9603, 0.9595], ["Lu", 0.6593, 0.681, 0.6908], ["O", 0.8432, 0.2016, 0.6626], ["Ti", 0.4039, 0.0885, 0.8817], ["Ti", 0.1664, 0.9818, 0.9409], ["O", 0.0077, 0.2039, 0.709], ["O", 0.9537, 0.6154, 0.817], ["O", 0.8767, 0.0989, 0.771], ["Ti", 0.7614, 0.4469, 0.7322], ["O", 0.2919, 0.1352, 0.9593], ["O", 0.1698, 0.4798, 0.7126], ["Lu", 0.2376, 0.1148, 0.7937], ["Ti", 0.1157, 0.805, 0.747], ["Ti", 0.4315, 0.0965, 0.7441], ["O", 0.4749, 0.4199, 0.7982], ["O", 0.9791, 0.781, 0.7743], ["O", 0.1622, 0.367, 0.662], ["O", 0.1044, 0.7224, 0.886], ["O", 0.9303, 0.4596, 0.8643], ["O", 0.8207, 0.6675, 0.6645], ["O", 0.7235, 0.5799, 0.8234], ["O", 0.5418, 0.0407, 0.6632], ["O", 0.0063, 0.0194, 0.6642], ["O", 0.7491, 0.8656, 0.7231], ["O", 0.5327, 0.7778, 0.7681], ["Lu", 0.6122, 0.4412, 0.9271], ["O", 0.7813, 0.6305, 0.9565], ["Lu", 0.0995, 0.2879, 0.7544], ["O", 0.6607, 0.3255, 0.6623], ["O", 0.3477, 0.6438, 0.9587], ["Lu", 0.761, 0.2368, 0.868], ["Lu", 0.7798, 0.2246, 0.767], ["O", 0.502, 0.6591, 0.8325], ["Ti", 0.5776, 0.8768, 0.9261], ["O", 0.7412, 0.1861, 0.8142], ["Lu", 0.0016, 0.6833, 0.6862], ["Lu", 0.3156, 0.4663, 0.815], ["Ti", 0.687, 0.1942, 0.6868], ["Lu", 0.8242, 0.8026, 0.9292], ["O", 0.1721, 0.3429, 0.9582], ["O", 0.9692, 0.2474, 0.8601], ["O", 0.3459, 0.0519, 0.7079], ["Ti", 0.6058, 0.8156, 0.811], ["O", 0.4064, 0.2351, 0.7552], ["O", 0.3142, 0.1755, 0.6611], ["O", 0.6782, 0.3664, 0.8473], ["O", 0.6617, 0.0476, 0.9084], ["O", 0.319, 0.3356, 0.7098], ["Ti", 0.0158, 0.3643, 0.6894], ["Lu", 0.1645, 0.0984, 0.6994], ["Lu", 0.9179, 0.9274, 0.7567], ["O", 0.8273, 0.1868, 0.9615], ["O", 0.6538, 0.7913, 0.9029], ["Lu", 0.9971, 0.3567, 0.9358], ["O", 0.3424, 0.6645, 0.6645], ["O", 0.1553, 0.2547, 0.8035], ["Ti", 0.8315, 0.5556, 0.8581], ["O", 0.5328, 0.9941, 0.9578], ["O", 0.7292, 0.9512, 0.8342], ["O", 0.7162, 0.3971, 0.7722], ["O", 0.1254, 0.1096, 0.7513], ["O", 0.601, 0.2446, 0.7178], ["Lu", 0.2031, 0.7038, 0.9252], ["O", 0.408, 0.7691, 0.9059], ["Lu", 0.4846, 0.3118, 0.6867], ["O", 0.4751, 0.8841, 0.8124], ["O", 0.9357, 0.7811, 0.8529], ["O", 0.7118, 0.0823, 0.7144], ["Lu", 0.9314, 0.1109, 0.8194]]}, "definitions": "The barrier for holes is the channel's valence edge less the insulator's, and that for electrons is the insulator's conduction edge less the channel's. By our own rule, the glass's valence edge passes over one filled level for every 20 anions, which in oxides usually puts it 0.2 to 0.7 eV under the highest, and with nitrogen can put it further. Its conduction edge passes over up to as many empty levels that are spread over fewer than ten atoms.", "run_times": ["r²SCAN and HSE06 on the channel's crystal (4 atoms): 11 s on 16 vCPUs (Intel Xeon).", "melt, quench and vibrations of the glass with PET-MAD, 6 runs (99 atoms): 844 to 4,492 s each on 4 vCPUs (AMD EPYC, Intel Xeon).", "r²SCAN relaxation of the glass in the DFT code, 6 runs (99 atoms): 146 to 550 s each on 16 vCPUs (AMD EPYC, Intel Xeon).", "levels of the glass in the DFT code, once with HSE06 and twice with dielectric-dependent PBE0, 6 runs (99 atoms): 419 to 1,345 s each on 16 vCPUs (AMD EPYC, Intel Xeon).", "melt and quench of the insulator on the channel with PET-MAD, 10 runs (287 atoms): 708 to 1,619 s each on 16 vCPUs (AMD EPYC, Intel Xeon).", "r²SCAN relaxation of the stack in the DFT code, 10 runs (377 atoms): 442 to 750 s each on 16 vCPUs (AMD EPYC, Intel Xeon)."]}